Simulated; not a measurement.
{"formula": "Ba2MgPt2In3", "space_group": "Cm", "property": "electric field gradients and quadrupole couplings", "method": {"name": "r²SCAN", "program": "dft", "known_error": "These runs use's own PAW data, which differ from the ground state's."}, "notes": ["The gradients are for atoms at rest. Vzz is the tensor's principal value of largest size. A coupling is the size of eQVzz/h, for the isotope's tabulated quadrupole moment Q (Stone, IAEA, INDC(NDS)-0833, 2021). A site's number counts its element's sites in the structure's order.", "Spin–orbit coupling is left out, which can move the gradients at and beside Pt and In. In our tests it moved some heavy elements' by next to nothing, and Bi's in Bi₂Se₃ by over half."], "caution": "Some of these results are doubtful; see the notes after them.", "values": {"sites": {"Ba1": {"Vzz_1e21_V_per_m2": 11.0, "asymmetry": 0.84, "isotope": "137Ba", "quadrupole_coupling_size_MHz": 62.7, "highest_NQR_line_MHz": 34.8}, "Ba2": {"Vzz_1e21_V_per_m2": 9.94, "asymmetry": 0.46, "isotope": "137Ba", "quadrupole_coupling_size_MHz": 56.7, "highest_NQR_line_MHz": 29.3}, "Mg": {"Vzz_1e21_V_per_m2": 2.42, "asymmetry": 0.09, "isotope": "25Mg", "quadrupole_coupling_size_MHz": 11.7, "highest_NQR_line_MHz": 3.49}, "Pt1": {"Vzz_1e21_V_per_m2": 28.5, "asymmetry": 0.03, "Vzz_axis": "at 61° to its shortest bond (to Mg)"}, "Pt2": {"Vzz_1e21_V_per_m2": 25.6, "asymmetry": 0.25, "Vzz_axis": "along a"}, "In1": {"Vzz_1e21_V_per_m2": 10.6, "asymmetry": 0.34, "isotope": "115In", "quadrupole_coupling_size_MHz": 199, "highest_NQR_line_MHz": 32.8}, "In2": {"Vzz_1e21_V_per_m2": 4.07, "asymmetry": 0.01, "isotope": "115In", "quadrupole_coupling_size_MHz": 75.9, "highest_NQR_line_MHz": 12.7}, "In3": {"Vzz_1e21_V_per_m2": 8.4, "asymmetry": 0.1, "isotope": "115In", "quadrupole_coupling_size_MHz": 157, "highest_NQR_line_MHz": 26.1}}}, "structure": {"cell": {"a": 11.614, "b": 4.545, "c": 8.115, "beta": 90.09}, "sites": [["Ba", "2a", 0, 0, 0], ["Ba", "2a", 0.0995, 0, 0.4976], ["Mg", "2a", 0.3696, 0, 0.6895], ["Pt", "2a", 0.2747, 0, -0.0005], ["Pt", "2a", 0.8278, 0, 0.5023], ["In", "2a", 0.3849, 0, 0.3103], ["In", "2a", 0.7143, 0, 0.8044], ["In", "2a", 0.7175, 0, 0.1909]], "relaxed_in": "r²SCAN", "starting_structure": "a calculated one from the Open Quantum Materials Database"}, "ground_state": {"method": "r²SCAN", "program": "dft", "energy_above_hull_meV_per_atom": 19, "magnetic_order": "none"}, "notes_on_the_results": {"notes": ["By Löwdin's projections in the DFT code, Pt1's d orbitals hold 9.16 electrons, and dxy + dx²−y² − (dxz + dyz)/2 − dz² is −0.09, with z along the axis of Vzz; Pt2's d orbitals hold 9.20 electrons, and dxy + dx²−y² − (dxz + dyz)/2 − dz² is −0.04, with z along the axis of Vzz. These counts move charge from anions to cations, so they compare only between sites with like neighbours, and to about 0.03 electron. A positive imbalance makes Vzz more positive, but uneven p orbitals, which aren't counted, often outweigh it.", "The gradient at Pt1 and Pt2 is what is left of large parts that cancel.", "At Ba1, Ba2, Mg, In1, In2 and In3, a coarser mesh of k-points may change the gradient by up to a quarter, or by 0.04 × 10²¹ V/m² where it is small.", "We haven't compared a gradient at Pt1 and Pt2 with measurement, so the known error doesn't cover it.", "Where the asymmetry is near 1, Vzz's sign and axis say little."]}, "run_times": {"this_property": ["r²SCAN single point with electric field gradients (8 atoms, 1,920 k-points): 1.7 min on 16 vCPUs (Intel Xeon).", "r²SCAN single point with electric field gradients on a coarser k-mesh as a check (8 atoms, 864 k-points): 2.1 min on 4 vCPUs (Intel Xeon).", "r²SCAN single point (8 atoms, 432 k-points): 22 s on 16 vCPUs (AMD EPYC).", "Together these used 42 vCPU-minutes."]}}